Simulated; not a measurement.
{"formula": "Mg7InSn2", "space_group": "I4/mmm", "property": "Mössbauer parameters", "of": {"nucleus": "119Sn"}, "method": {"name": "r²SCAN", "program": "dft", "known_error": "In our tests its isomer shifts missed 27 measured ones by 0.12 mm/s on average, and its splittings were typically a quarter off, and too large for tin(II)."}, "notes": ["The parameters are for atoms at rest. Velocities are for the γ ray of 23.87 keV. The splitting has the sign of eQVzz, for the excited level's tabulated quadrupole moment Q of −132 mb (Stone, IAEA, INDC(NDS)-0833, 2021).", "The isomer shift is against CaSnO₃ or SnO₂, from the density at the nucleus by a straight line that is fitted to the measured shifts of 27 sites. How well it ranks similar crystals hasn't been tested.", "Spin–orbit coupling is left out, which can move the gradients at and beside In and Sn. In our tests it moved some heavy elements' by next to nothing, and Bi's in Bi₂Se₃ by over half."], "values": {"sites": {"Sn": {"isomer_shift_mm_per_s": 1.81, "quadrupole_splitting_mm_per_s": -0.43, "Vzz_1e21_V_per_m2": 5.19, "asymmetry": 0, "Vzz_axis": "along c"}}}, "structure": {"cell": {"a": 4.804, "c": 21.112}, "sites": [["Mg", "2a", 0, 0, 0], ["Mg", "4d", 0, 0.5, 0.25], ["Mg", "8g", 0, 0.5, 0.0891], ["In", "2b", 0, 0, 0.5], ["Sn", "4e", 0, 0, 0.17]], "relaxed_in": "r²SCAN", "starting_structure": "a calculated one from the Alexandria database"}, "ground_state": {"method": "r²SCAN", "program": "dft", "energy_above_hull_meV_per_atom": 48, "magnetic_order": "none"}, "notes_on_the_results": {"notes": ["By Löwdin's projections, Sn's valence shell holds 1.71 s and 4.58 p electrons, of which the p orbital along the axis of Vzz holds 1.49 electrons, and the two across it 1.54 each on average. These counts move charge from anions to cations, so they compare only between sites with like neighbours, and to about 0.03 electron. In our tests an imbalance of under 0.2 electron followed the gradient poorly. In a few test crystals an s electron was worth about +3.6 mm/s of shift, and a p electron −0.4."]}, "run_times": {"this_property": ["r²SCAN single point with electric field gradients, 2 runs (10 atoms): 8 s (800 k-points) and 11 s (1,728 k-points) on 16 vCPUs (AMD EPYC).", "r²SCAN single point (10 atoms, 400 k-points): 15 s on 4 vCPUs (AMD EPYC).", "Together these used 6.1 vCPU-minutes."]}}